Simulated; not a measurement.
{"formula": "FrAuNpTe3", "space_group": "Cmcm", "property": "Mössbauer parameters", "of": {"nucleus": "197Au"}, "method": {"name": "r²SCAN+rVV10", "program": "dft", "known_error": "Those of linear gold(I) were 11 to 38% too small, and those of square-planar gold(III) up to 1.9 mm/s off, most of all where the measured one is near zero. These runs use the DFT code's usual PAW data, as the ground state did."}, "notes": ["The hyperfine field rests on the calculated magnetic order, leaves out its orbital and dipolar parts, which can be as large, and isn't given as a value. It has hardly been tested at this nucleus, and may be several times off.", "Spin–orbit coupling is left out, which can move the gradients at and beside Au, Np and Te. In our tests it moved some heavy elements' by next to nothing, and Bi's in Bi₂Se₃ by over half.", "The gradients are those of the magnetic state, whose order, uneven filling of the orbitals or slight distortion can give a site a gradient or an asymmetry that the structure's symmetry forbids.", "The remaining notes are on the crystal's structure and ground state.", "Nearly all the compounds of Fr from which the hull is built are copies of like elements' compounds, so a missing competing phase is likelier than usual.", "A partly filled 5f shell has several states in r²SCAN, and a calculation can end in one that is up to 0.1 eV per atom above the lowest, with another gap and another ranking of the magnetic orders.", "The ground state's moments on neptunium are the spins alone, without the orbital moments that spin–orbit coupling brings. The real moments on neptunium, and their order, may be quite different, or they may vanish.", "With moments on an open 5f shell, the gap in r²SCAN+rVV10 was typically one to two thirds of HSE06's in our tests, both without spin–orbit coupling, which may narrow them.", "r²SCAN+rVV10 can choose the wrong magnetic order, or give one to a crystal that really has none."], "caution": "The crystal's structure or ground state is in some doubt; see the notes after the results.", "structure": {"cell": {"a": 4.414, "b": 17.074, "c": 11.415}, "sites": [["Fr", "4c", 0, 0.251, 0.25], ["Au", "4c", 0, 0.5379, 0.25], ["Np", "4a", 0, 0, 0], ["Te", "4c", 0, 0.938, 0.25], ["Te", "8f", 0, 0.3776, 0.5462]], "relaxed_in": "r²SCAN+rVV10", "starting_structure": "a guess, made by putting other elements into another crystal's structure, with its cell estimated from like compounds, by learned potentials and a fit to DFT's volumes"}, "values": {"sites": {"Au": {"isomer_shift_mm_per_s": null, "quadrupole_splitting_mm_per_s": -0.56, "Vzz_1e21_V_per_m2": -5.23, "asymmetry": 0.23, "Vzz_axis": "along c", "contact_hyperfine_field_T": null}}}, "ground_state": {"method": "r²SCAN+rVV10", "program": "dft", "energy_above_hull_meV_per_atom": 0, "magnetic_order": "antiferromagnetic"}, "notes_on_the_results": {"notes": ["The parameters are for atoms at rest. Velocities are for the γ ray of 77.3 keV. The splitting has the sign of eQVzz, for the ground level's tabulated quadrupole moment Q of +547 mb (Stone, IAEA, INDC(NDS)-0833, 2021).", "At Au the isomer shift comes out as −0.23 mm/s.", "At Au the calculation gives a contact hyperfine field of zero.", "By Löwdin's projections in the DFT code, Au's d orbitals hold 9.72 electrons, and dxy + dx²−y² − (dxz + dyz)/2 − dz² is +0.05, with z along the axis of Vzz. These counts move charge from anions to cations, so they compare only between sites with like neighbours, and to about 0.03 electron. A positive imbalance makes Vzz more positive, but uneven p orbitals, which aren't counted, often outweigh it.", "The isomer shift is against a source in Pt, from the density at the nucleus by a straight line that is fitted to the measured shifts of 12 sites. It misses those by nearly a fifth of their range, so the shift isn't given as a value.", "The remaining notes are on the crystal's structure and ground state.", "The ground state's band edges weren't searched for again with spin–orbit coupling, so its gap with that may be too wide."]}, "run_times": {"this_property": ["r²SCAN+rVV10 single point with electric field gradients (24 atoms, 96 k-points, spin-polarised): 9.4 min on 16 vCPUs (Intel Xeon).", "r²SCAN+rVV10 single point, with its SCF unconverged (24 atoms, 96 k-points, spin-polarised): 14 min on 16 vCPUs (Intel Xeon).", "r²SCAN+rVV10 single point (24 atoms, 96 k-points, spin-polarised): 16 min on 32 vCPUs (Intel Xeon).", "Together these used 15 vCPU-hours."]}}